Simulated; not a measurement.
{"formula": "Li2ScSbSe4", "space_group": "P2/m", "property": "Bader charges", "method": {"name": "r²SCAN, with Bader's analysis of the density", "program": "our DFT code", "known_error": "In our tests on over 100 crystals, our DFT code's and VASP's mean charges of an element differed by 0.01 e in the median, and by about 0.3 e at most, in perchlorates, where our DFT code's match a calculation with all the electrons."}, "notes": ["Sites are numbered by element in the order of the structure's list, and are given only where an element's atoms differ by 0.05 e or more.", "A Bader charge is not an oxidation state: in a salt it's usually smaller, and in an alloy it also counts how the atoms share the space.", "Our own script averages the atoms' charges, and gives any maximum of the density on a bond between two like atoms of a non-metal or metalloid to those atoms.", "The values leave out spin–orbit coupling.", "The remaining notes are on the crystal's structure and ground state.", "The gap in r²SCAN is typically 20 to 30% too narrow, by our tests."], "values": {"mean_charges_e": {"Li": 0.91, "Sc": 1.81, "Sb": 1.11, "Se": -1.18}, "charges_of_unlike_sites_e": {"Se1": -1.25, "Se2": -1.12}, "mean_basin_volumes_Å3": {"Li": 4.1, "Sc": 11.0, "Sb": 20.7, "Se": 34.1}}, "structure": {"cell": {"a": 6.847, "b": 3.946, "c": 6.925, "beta": 109.7}, "sites": [["Li", "1a", 0, 0, 0], ["Li", "1f", 0, 0.5, 0.5], ["Sc", "1e", 0.5, 0.5, 0], ["Sb", "1g", 0.5, 0, 0.5], ["Se", "2m", 0.2582, 0, 0.761], ["Se", "2n", 0.2493, 0.5, 0.2355]], "relaxed_in": "r²SCAN", "starting_structure": "a calculated one from the Alexandria database"}, "ground_state": {"method": "r²SCAN", "program": "our DFT code", "energy_above_hull_meV_per_atom": 18, "magnetic_order": "none"}, "run_times": {"this_property": ["Our DFT code, r²SCAN single point with Bader charges (8 atoms, 240 k-points): 30 s on 4 vCPUs (Intel Xeon)."]}}